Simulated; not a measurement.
{"formula": "Zr4Fe2N", "space_group": "Fd-3m", "property": "electric field gradients and quadrupole couplings", "method": {"name": "r²SCAN", "program": "dft", "known_error": "In our tests on 74 crystals, none a known magnet or with a U, 83 quadrupole couplings lay typically 10% from the measured ones, but small ones can be far off, and in four salts with nearly degenerate d orbitals Fe's Mössbauer splittings were mostly 1.6 to 3 times too large."}, "notes": ["The gradients are for atoms at rest. Vzz is the tensor's principal value of largest size. A coupling is the size of eQVzz/h, for the isotope's tabulated quadrupole moment Q (Stone, IAEA, INDC(NDS)-0833, 2021). A site's number counts its element's sites in the structure's order.", "The remaining notes are on the crystal's structure and ground state.", "r²SCAN can give a metal moments that are too large, or that the real one lacks, and can choose the wrong order."], "caution": "Some of these results are doubtful; see the notes after them.", "values": {"sites": {"Zr1": {"Vzz_1e21_V_per_m2": 4.08, "asymmetry": 0.32, "isotope": "91Zr", "quadrupole_coupling_size_MHz": 17.4, "highest_NQR_line_MHz": 5.11}, "Zr2": {"Vzz_1e21_V_per_m2": -7.95, "asymmetry": 0.31, "isotope": "91Zr", "quadrupole_coupling_size_MHz": 33.8, "highest_NQR_line_MHz": 9.96}, "Fe": {"Vzz_1e21_V_per_m2": -1.39, "asymmetry": 0.1}, "N": {"Vzz_1e21_V_per_m2": 0.38, "asymmetry": 0.71, "isotope": "14N", "quadrupole_coupling_size_MHz": 0.187, "highest_NQR_line_MHz": 0.174}}}, "structure": {"origin_choice": 2, "cell": {"a": 12.255}, "sites": [["Zr", "16c", 0, 0, 0], ["Zr", "48f", 0.441, 0.125, 0.125], ["Fe", "32e", 0.2064, 0.2064, 0.2064], ["N", "16d", 0.5, 0.5, 0.5]], "relaxed_in": "r²SCAN", "starting_structure": "a calculated one from the Materials Project"}, "ground_state": {"method": "r²SCAN", "program": "dft", "energy_above_hull_meV_per_atom": 55, "magnetic_order": "antiferromagnetic"}, "notes_on_the_results": {"notes": ["By Löwdin's projections, N's p orbital along the axis of Vzz holds 1.40 electrons, and the two across it 1.41 each on average. These counts move charge from anions to cations, so they compare only between sites with like neighbours, and to about 0.03 electron. In our tests an imbalance of under 0.2 electron followed the gradient poorly.", "At Zr1, Zr2 and Fe, a coarser mesh of k-points may change the gradient by up to a quarter, or by 0.04 × 10²¹ V/m² where it is small.", "The gradients are those of the magnetic state, whose order, uneven filling of the orbitals or slight distortion can give a site a gradient or an asymmetry that the structure's symmetry forbids. Where it makes a site's atoms differ, the largest is given. Vzz runs from +0.33 to +0.38 at N, from +3.49 to +4.08 at Zr1, from −7.95 to −6.57 at Zr2 and from −1.39 to −0.47 at Fe. An NQR line leaves out the hyperfine field of that order, which would split it.", "The remaining notes are on the crystal's structure and ground state.", "In its magnetic order, a distortion strains the crystal by up to 0.3% and shifts atoms by up to 0.03 Å, which is averaged out in the structure that is given."]}, "run_times": {"this_property": ["r²SCAN single point with electric field gradients, 2 runs (56 atoms, spin-polarised): 3.0 min (72 k-points) and 4.8 min (120 k-points) on 16 vCPUs (AMD EPYC).", "r²SCAN single point (56 atoms, 96 k-points, spin-polarised): 4.3 min on 16 vCPUs (AMD EPYC).", "Together these used 3.2 vCPU-hours."]}}